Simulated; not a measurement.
{"formula": "RbCrV2O7", "space_group": "P2/c", "property": "dielectric response", "method": {"name": "r²SCAN+U (U = 1 eV on Cr and 1 eV on V) finite displacements for the vibrations and the Born charges, by forces and Berry phases, and HSE06 perturbation theory for the electronic permittivity, at 0 K, in its magnetic order", "program": "dft", "known_error": "In our tests of this method on magnetic insulators in which HSE06 gave a value, most of them with a U, the electronic permittivity was typically 5% from the measured one (12 crystals, whose mean errors reached 10%), and the static one typically 7% (15, many measured at room temperature, whose mean errors reached 21%)."}, "notes": ["Perturbation theory here doesn't take r²SCAN with spin, so the electronic permittivity is HSE06's, on the same structure.", "The indices and the reflectance, at normal incidence, hold well below the gap and above the vibrations, and the polarisability is by Clausius and Mossotti's relation. A single permittivity is a mean over directions, and the single index and the reflectance follow from the mean electronic permittivity. The principal indices are listed lowest first, and the birefringence is their spread.", "Tensors have x along a and y in the plane of a and b, and a Born tensor is that of the atom at its site's listed position, with a row for each direction of the field. An element's sites are numbered in the structure's order.", "The listed frequencies are harmonic, at Γ and transverse, with each degenerate set given once. Stability away from Γ wasn't calculated.", "The remaining notes are on the crystal's structure and ground state.", "In our tests on oxides, the gap in r²SCAN with a U missed measured ones by 0.5 eV on average, and was about as often too wide as too narrow.", "r²SCAN+U can choose the wrong magnetic order, or give one to a crystal that really has none."], "caution": "The crystal's structure or ground state is in some doubt; see the notes after the results.", "structure": {"cell": {"a": 8.411, "b": 4.868, "c": 6.865, "beta": 101.07}, "sites": [["Rb", "2e", 0, 0.3911, 0.25], ["Cr", "2b", 0.5, 0.5, 0], ["V", "4g", 0.3305, 0.0036, 0.1239], ["O", "2f", 0.5, 0.7144, 0.25], ["O", "4g", 0.1543, 0.1231, 0.6219], ["O", "4g", 0.2966, 0.3219, 0.0214], ["O", "4g", 0.3886, 0.1593, 0.3882]], "relaxed_in": "r²SCAN+U (U = 1 eV on Cr and 1 eV on V)", "starting_structure": "a calculated one from the Materials Project"}, "values": {"static_permittivity": 12.7, "electronic_permittivity": 4.11, "ionic_permittivity": 8.56, "refractive_index": 2.03, "principal_refractive_indices": [1.849, 2.098, 2.122], "birefringence": 0.273, "reflectance_below_the_gap": 0.115, "electronic_polarisability_Å3_per_formula_unit": 16.8, "static_permittivity_tensor": [[8.33, 0, -3.04], [0, 10.7, 0], [-3.04, 0, 19.0]], "electronic_permittivity_tensor": [[3.51, 0, -0.29], [0, 4.5, 0], [-0.29, 0, 4.31]], "born_charges_e": [{"site": "Rb", "mean": 1.46, "tensor": [[1.82, 0, 0.15], [0, 1.38, 0], [0.16, 0, 1.18]]}, {"site": "Cr", "mean": 3.03, "tensor": [[1.78, 0.02, -0.25], [0.47, 4.56, 0.46], [-0.7, 0.02, 2.76]]}, {"site": "V", "mean": 4.26, "tensor": [[3.08, 0.38, -0.75], [-0.26, 4.32, 0.07], [-0.5, 0.46, 5.38]]}, {"site": "O1", "mean": -2.12, "tensor": [[-0.81, 0, 0.07], [0, -2.68, 0], [-0.12, 0, -2.87]]}, {"site": "O2", "mean": -1.48, "tensor": [[-2.47, 0.8, 0.01], [0.87, -1.13, 0.19], [0.14, 0.07, -0.84]]}, {"site": "O3", "mean": -1.69, "tensor": [[-0.92, -0.44, 0.29], [-0.44, -2.83, 0.66], [0.31, 0.87, -1.33]]}, {"site": "O4", "mean": -2.27, "tensor": [[-1.08, -0.24, 0.47], [-0.49, -1.99, -0.19], [0.38, -0.45, -3.74]]}], "infrared_active_frequencies_cm-1": [73, 89, 92, 133, 147, 192, 206, 220, 221, 257, 261, 277, 282, 290, 312, 332, 356, 357, 396, 424, 432, 480, 481, 507, 521, 531, 585, 617, 655, 776, 804, 984, 997], "permittivity_that_each_adds": [0.46, 1.14, 0.37, 0.02, 0.2, 1.55, 0.03, 0.07, 0.07, 1.06, 0.02, 0.13, 0.0, 0.05, 0.01, 0.03, 0.41, 0.39, 0.05, 0.34, 0.04, 0.28, 1.01, 0.05, 0.07, 0.09, 0.08, 0.07, 0.03, 0.04, 0.21, 0.14, 0.02], "other_optical_frequencies_cm-1": [65, 79, 105, 128, 150, 174, 192, 207, 208, 256, 257, 284, 301, 316, 348, 363, 410, 415, 489, 498, 503, 550, 552, 562, 616, 697, 799, 808, 997, 1043], "highest_polar_longitudinal_frequency_cm-1": 1045}, "ground_state": {"method": "r²SCAN+U", "program": "dft", "energy_above_hull_meV_per_atom": 4, "magnetic_order": "ferromagnetic", "kind_of_order_is_decided_in_this_method": false}, "notes_on_the_results": {"notes": ["Of the 8.56 that the ions add to the mean permittivity, 1.55 comes from the vibration at 192 cm⁻¹ (kinetic energy 39% V, 36% Cr and 25% O), 1.14 from that at 89 cm⁻¹ (74% Rb and 14% O) and 1.06 from that at 257 cm⁻¹ (82% O and 16% V). The lowest vibration that adds 0.1 or more is at 73 cm⁻¹ (75% Rb), and adds 0.46. The polar vibrations' mean frequency, weighted by what each adds and taken over inverse squares, is 153 cm⁻¹.", "The lowest optical vibration's kinetic energy is 98% Rb, and the highest one's 74% O and 26% V.", "The structure's symmetry forbids piezoelectricity.", "For comparison, the crystal was relaxed again and calculated wholly in PBEsol, with a U of 2.8 eV on Cr and 2.4 eV on V. Its volume there is 0.7% smaller. Its gap on the k-mesh is then 1.81 eV. That gives a mean electronic permittivity of 4.85 and a static one of 13.7, with the lowest vibration at 58 cm⁻¹. That relaxation, and any run in PBEsol with phonons or Berry phases, count in this record's times, but not in its values.", "The remaining notes are on the crystal's structure and ground state.", "The magnetic order is undecided, since the lowest states are too close to rank with confidence."]}, "run_times": {"this_property": ["r²SCAN+U finite-difference Γ-point phonons with their ground state (22 atoms, 60 k-points, spin-polarised): 5.2 min on 16 vCPUs (AMD EPYC).", "r²SCAN+U single point with Berry-phase polarisation, 34 runs (22 atoms, 120 k-points, spin-polarised): 18 s to 1.8 min each on 16 vCPUs, summing to 22 min.", "HSE06 single point (22 atoms, 18 k-points, spin-polarised): 18 s on 16 vCPUs (AMD EPYC).", "HSE06 DFPT permittivity and Born charges with their ground state (22 atoms, 18 k-points, further k-points of its own for the field's response, spin-polarised): 3.8 min on 32 vCPUs (AMD EPYC).", "PBEsol+U single point, 2 runs (22 atoms, spin-polarised): 24 s (36 k-points) and 27 s (150 k-points) on 4 vCPUs.", "PBEsol+U relaxation (22 atoms, 36 k-points, spin-polarised, 6 steps): 33 s on 4 vCPUs (AMD EPYC).", "PBEsol+U single point with band energies, 2 runs (22 atoms, 150 k-points, spin-polarised): 89 s (bands at 61 k-points) and 2.4 min (bands at 95 k-points) on 4 vCPUs (Intel Xeon).", "PBEsol+U DFPT Γ-point phonons, permittivity and Born charges with their ground state (22 atoms, 60 k-points, further k-points of its own for the field's response, spin-polarised): 2.2 min on 16 vCPUs (AMD EPYC).", "Together these used 10 vCPU-hours."]}}